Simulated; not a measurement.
{"formula": "Nb2RhPt", "space_group": "P4/mmm", "property": "relaxed structure and formation energy", "method": {"name": "r²SCAN", "program": "dft", "known_error": "On alloys and other crystals with few anions or none in our tests, it missed measured formation enthalpies by 0.05 eV per atom and volumes by 1.5% on average. Its competing phases and elements may have used any of our builds. Put on one zero, their energies agreed within 0.13 meV per atom in nine of ten, but about one magnetic run in fifty ended in another state."}, "notes": ["A learned potential took the relaxation's first steps, and DFT finished it. No distortion of lower symmetry was looked for, except any that an order of spins or orbitals brings, so the crystal may be unstable against one.", "The values with spin–orbit coupling rest on a further run, with no atom moved. All the others leave it out.", "The hull is built from a list of measured and predicted phases of these elements, in the same method. Most of those were relaxed by a learned potential and then loosely by DFT, which in a few left the potential's cell as it was.", "In our tests the cohesive energies of 22 transition metals missed by 0.4 eV per atom on average, and a compound carries its elements' errors in proportion.", "The states at the Fermi level are averaged over about 0.1 eV.", "The formation energy is relative to bcc Nb, fcc Rh and fcc Pt."], "values": {"formation_energy_eV_per_atom": -0.609, "energy_above_hull_meV_per_atom": 0, "cohesive_energy_eV_per_atom": 6.61, "band_gap_eV": 0.0, "states_at_fermi_level_per_eV_per_atom": 0.71, "unenhanced_sommerfeld_coefficient_mJ_per_K2_per_mol_of_atoms": 1.68, "density_g_per_cm3": 12.65, "volume_Å3_per_atom": 15.88, "magnetic_order": "none", "formation_energy_with_spin_orbit_eV_per_atom": -0.608, "band_gap_with_spin_orbit_eV": 0.0, "states_at_fermi_level_with_spin_orbit_per_eV_per_atom": 0.71, "dimensions_of_bonding": 3, "is_polar": false, "nearest_neighbours_Å": {"Nb–Nb": 2.82, "Rh–Pt": 2.82}, "neighbours": {"Nb": "4 Nb at 2.82 Å, 4 Rh at 2.82 Å and 4 Pt at 2.82 Å [cuboctahedron]", "Rh": "4 Pt at 2.82 Å and 8 Nb at 2.82 Å [cuboctahedron]", "Pt": "4 Rh at 2.82 Å and 8 Nb at 2.82 Å [cuboctahedron]"}, "shortest_distances_of_other_pairs_Å": {"Rh–Rh": 3.99, "Pt–Pt": 3.99}, "lowest_mixture_of_other_formulas": [{"formula": "Nb4RhPt3", "space_group": "C2/m", "share_of_atoms": 0.667, "formation_energy_eV_per_atom": -0.665, "structure_is_from": "OQMD"}, {"formula": "Nb2Rh", "space_group": "P4_2/mnm", "share_of_atoms": 0.2, "formation_energy_eV_per_atom": -0.365, "structure_is_from": "Alexandria"}, {"formula": "NbRh3", "space_group": "P6_3/mmc", "share_of_atoms": 0.133, "formation_energy_eV_per_atom": -0.582, "structure_is_from": "the Materials Project"}], "energy_above_that_mixture_meV_per_atom": -16}, "structure": {"cell": {"a": 3.987, "c": 3.995}, "sites": [["Nb", "2e", 0, 0.5, 0.5], ["Rh", "1a", 0, 0, 0], ["Pt", "1c", 0.5, 0.5, 0]], "relaxed_in": "r²SCAN", "before_relaxation": {"source": "a calculated one from the Alexandria database", "space_group": "P4/mmm", "cell": {"a": 4.008, "c": 4.045}, "sites": [["Nb", "2e", 0, 0.5, 0.5], ["Rh", "1a", 0, 0, 0], ["Pt", "1c", 0.5, 0.5, 0]]}}, "notes_on_the_results": {"notes": ["Another structure of this formula, one from Alexandria in space group I4/mmm, lies 1 meV per atom above the crystal, which counts as a tie, and has nearly the same volume.", "The relaxed crystal is itself among the listed phases, one from Alexandria.", "No lower state came from starting with parallel or opposed spins."]}, "run_times": {"relaxation_and_ground_state": ["The learned potential PET-MAD, first guess at the structure, which DFT may not use (4 atoms): 19 s on 4 vCPUs (Intel Xeon).", "r²SCAN single point, 12 runs: from 6 s (4 atoms, 490 k-points, light settings) to 30 s (8 atoms, 245 k-points, spin-polarised, light settings) on 4 vCPUs (Intel Xeon), summing to 2.7 min.", "r²SCAN relaxation (4 atoms, 588 k-points, 6 steps): 14 s on 4 vCPUs (Intel Xeon).", "r²SCAN relaxation (4 atoms, 3,168 k-points, 5 steps): 8 s on 16 vCPUs (Intel Xeon).", "r²SCAN single point with band energies (4 atoms, 686 k-points, bands at 307 k-points): 23 s on 4 vCPUs (Intel Xeon).", "r²SCAN single point with density of states (4 atoms, 2,000 k-points): 27 s on 4 vCPUs (Intel Xeon).", "r²SCAN+SOC single point with density of states (4 atoms, 2,000 k-points): 22 s on 16 vCPUs (Intel Xeon).", "Together these used 24 vCPU-minutes."]}}